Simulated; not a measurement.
{"formula": "Ra2Cu2PaSe5", "space_group": "C2/m", "property": "band gap", "method": {"name": "HSE06, without phonons or spin–orbit coupling", "program": "dft", "known_error": "We have no test on such magnets, and in our tests on four magnetic dioxides of actinides HSE06 missed the measured gap by 0.3 eV on average."}, "notes": ["Whether the gap is direct is judged in the zone of the magnetic cell, which is twice as large as the crystal's primitive cell and folds its bands.", "HSE06 with spin–orbit coupling isn't set up here for magnets.", "Spin–orbit coupling, which is left out, splits a partly filled f shell, and may change this gap markedly.", "The remaining notes are on the crystal's structure and ground state.", "Nearly all the compounds of Ra from which the hull is built are copies of like elements' compounds, so a missing competing phase is likelier than usual.", "Few compounds of Pa have been made, so a missing competing phase is likelier than usual.", "A partly filled 5f shell has several states in r²SCAN, and a calculation can end in one that is up to 0.1 eV per atom above the lowest, with another gap and another ranking of the magnetic orders.", "r²SCAN puts the filled 5f levels of protactinium too high and the empty ones too low, so the real gap may be much wider than r²SCAN's.", "r²SCAN+rVV10 can choose the wrong magnetic order, or give one to a crystal that really has none."], "caution": "Some of these results are doubtful; see the notes after them.", "structure": {"cell": {"a": 14.478, "b": 4.219, "c": 9.748, "beta": 115.64}, "sites": [["Ra", "4i", 0.1774, 0, 0.7012], ["Cu", "4i", 0.4518, 0, 0.7104], ["Pa", "2a", 0, 0, 0], ["Se", "2d", 0, 0.5, 0.5], ["Se", "4i", 0.1421, 0, 0.3095], ["Se", "4i", 0.3852, 0, 0.0628]], "relaxed_in": "r²SCAN+rVV10", "starting_structure": "a guess, made by putting other elements into another crystal's structure, with its cell estimated from like compounds, by learned potentials and a fit to DFT's volumes"}, "values": {"band_gap_eV": 1.35, "gap_type": "indirect, but nearly direct", "least_direct_gap_eV": 1.38, "band_gap_with_spin_orbit_eV": null, "sizes_of_the_largest_moments_within_atomic_spheres_μB": {"Pa": 0.94}}, "ground_state": {"method": "r²SCAN+rVV10", "program": "dft", "energy_above_hull_meV_per_atom": 0, "band_gap_eV": 0.08, "band_gap_with_spin_orbit_eV": 0.0, "magnetic_order": "antiferromagnetic", "kind_of_order_is_decided_in_this_method": false}, "notes_on_the_results": {"notes": ["HSE06's state is the lower of two that were found with the d or f orbitals filled differently, by 9 meV per atom.", "The remaining notes are on the crystal's structure and ground state.", "The ground state's moments on protactinium are the spins alone, without the orbital moments that spin–orbit coupling brings. The real moments on protactinium, and their order, may be quite different, or they may vanish.", "The magnetic order is undecided, since the lowest states are too close to rank with confidence."]}, "run_times": {"this_property": ["HSE06 single point with band energies, 5 runs (20 atoms, 10 k-points, spin-polarised): from 6.9 min (bands at 1 k-point) to 43 min (bands at 15 k-points) on 32 vCPUs, summing to 1.8 h.", "PBEsol+U single point, 2 runs (20 atoms, 5 k-points, spin-polarised): 59 s to 4.4 min each on 4 vCPUs (Intel Xeon).", "PBEsol+U search for the lowest filling of the orbitals (20 atoms, 5 k-points, spin-polarised, light settings): 9.6 min on 4 vCPUs (Intel Xeon).", "Together these used 60 vCPU-hours."]}}